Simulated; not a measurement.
{"formula": "MgCu8", "space_group": "I4/mmm", "property": "orbital make-up of the electronic states", "method": {"name": "r²SCAN, with Löwdin's projections of the states", "program": "our DFT code", "known_error": "In our tests on 61 crystals, our DFT code and VASP agreed within 0.05 eV on a centre and 1 point on a share nine times in ten, but another choice of orbitals often changes a share by 10 to 60% of itself, and typically moves a centre by 0.1 eV, or by 0.3 for an early metal's d and 0.7 for a metal's p."}, "notes": ["Our DFT code projects the states on free atoms' orbitals, made orthogonal by Löwdin's method, and our own script averages over energy, so counts and shares are approximate.", "A shell's centre is the mean energy of the middle 80% of its filled states, over all its element's atoms, and its marks are the means around their 10% and 90% points. Its count includes its share of the bonds, so a formally empty shell has one too.", "Energies are from the Fermi level, and states are counted down to −12 eV. A shell may have gaps between its marks, so its centre is a mean and needn't be a level. Weight in a distant band can pull a mark far out, and the centre too.", "Densities of states are of both spins, and are converged to about 5%, except beside narrow peaks and in dips. Those at the Fermi level are averaged over about 0.1 eV, so beside a steep edge they take in its tail."], "caution": "Some of these results are doubtful; see the notes after them.", "values": {"filled_shells": {"Cu 3d": {"electrons_per_atom": 9.8, "centre_eV": -3.1, "lower_mark_eV": -4.5, "upper_mark_eV": -1.9}}, "states_at_the_fermi_level_per_eV_per_atom": 0.28, "mean_states_per_eV_per_atom_in_ranges_from_the_fermi_level": {"−1.5 to 0 eV": 0.33, "−0.3 to 0 eV": 0.3, "0 to 0.3 eV": 0.28, "0 to 1.5 eV": 0.27}, "shares_at_the_fermi_level_percent": {"Cu 3d": 29, "the rest": 71}, "states_at_the_fermi_level_per_eV_per_atom_of_its_element": {"Cu 3d": 0.09}}, "structure": {"cell": {"a": 7.71, "c": 3.656}, "sites": [["Mg", "2a", 0, 0, 0], ["Cu", "8h", 0.3279, 0.3279, 0], ["Cu", "8i", 0.3381, 0, 0]], "relaxed_in": "r²SCAN", "starting_structure": "a calculated one from the Alexandria database"}, "ground_state": {"method": "r²SCAN", "program": "our DFT code", "energy_above_hull_meV_per_atom": 34, "magnetic_order": "none"}, "notes_on_the_results": {"notes": ["Within 1.5 eV of the Fermi level the density of states, per eV and atom and averaged over about 0.1 eV, is highest (0.44) at the lower end of that range. Within 1.5 eV of the Fermi level it is lowest (0.25) at the upper end of that range.", "The rest of the states lies in shells that aren't named, such as most elements' outer s, or in no orbital, as between the atoms. At the Fermi level it is so large that the named shells are a poor description. Most metals' empty p shells aren't projected on, so their neighbours' counts and shares take in part of that weight."]}, "run_times": {"this_property": ["Our DFT code, r²SCAN single point with density of states (9 atoms, 11×11×11 k-mesh, 20×20×20 k-mesh for the density of states): 41 s on 16 vCPUs (AMD EPYC)."]}}